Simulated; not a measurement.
{"formula": "Ni3ZnN", "space_group": "Pm-3m", "property": "relaxed structure and formation energy", "method": {"name": "r²SCAN", "program": "dft", "known_error": "On compounds other than oxides and halides in our tests, it missed measured formation enthalpies by 0.06 eV per atom and volumes by 1.6% on average. Its competing phases and elements may have used one too. Put on one zero, their energies agreed within 0.13 meV per atom in nine of ten, but about one magnetic run in fifty ended in another state."}, "notes": ["A learned potential took the relaxation's first steps, and DFT finished it. No distortion of lower symmetry was looked for, except any that an order of spins or orbitals brings, so the crystal may be unstable against one.", "The hull is built from a list of measured and predicted phases of these elements, in the same method. Most of those were relaxed by a learned potential and then loosely by DFT, which in a few left the potential's cell as it was.", "In our tests the cohesive energies of 22 transition metals missed by 0.4 eV per atom on average, and a compound carries its elements' errors in proportion.", "The states at the Fermi level are averaged over about 0.1 eV.", "Our list of phases has no other structure of this formula, so none was compared.", "The relaxed crystal is itself among the listed phases, one from the Materials Project."], "structure": {"cell": {"a": 3.725}, "sites": [["Ni", "3c", 0, 0.5, 0.5], ["Zn", "1a", 0, 0, 0], ["N", "1b", 0.5, 0.5, 0.5]], "relaxed_in": "r²SCAN", "before_relaxation": {"source": "a calculated one from the Materials Project", "space_group": "Pm-3m", "cell": {"a": 3.727}, "sites": [["Ni", "3c", 0, 0.5, 0.5], ["Zn", "1a", 0, 0, 0], ["N", "1b", 0.5, 0.5, 0.5]]}}, "values": {"formation_energy_eV_per_atom": -0.171, "energy_above_hull_meV_per_atom": 0, "cohesive_energy_eV_per_atom": 4.22, "band_gap_eV": 0.0, "states_at_fermi_level_per_eV_per_atom": 0.48, "unenhanced_sommerfeld_coefficient_mJ_per_K2_per_mol_of_atoms": 1.14, "density_g_per_cm3": 8.21, "volume_Å3_per_atom": 10.33, "magnetic_order": "none", "dimensions_of_bonding": 3, "is_polar": false, "nearest_neighbours_Å": {"Ni–N": 1.86, "Ni–Zn": 2.63}, "neighbours": {"Ni": "2 N at 1.86 Å (180° apart), 8 Ni at 2.63 Å and 4 Zn at 2.63 Å", "Zn": "12 Ni at 2.63 Å [cuboctahedron]", "N": "6 Ni at 1.86 Å [NNi₆ octahedron]"}, "shortest_distances_of_other_pairs_Å": {"Zn–Zn": 3.72}, "lowest_mixture_of_other_formulas": [{"formula": "Ni6Zn2N", "space_group": "Fm-3m", "share_of_atoms": 0.9, "formation_energy_eV_per_atom": -0.179, "structure_is_from": "Alexandria"}, {"formula": "N2", "space_group": "Pa-3", "share_of_atoms": 0.1, "formation_energy_eV_per_atom": -0.016, "structure_is_from": "the Materials Project"}], "energy_above_that_mixture_meV_per_atom": -8}, "measured": ["Measured: band gap 0 eV (perovskite, a metal, no gap)."], "notes_on_the_results": {"notes": ["The formation energy is relative to ferromagnetic fcc Ni, hcp Zn and N₂ molecules.", "No lower state came from starting with parallel or opposed spins."]}, "run_times": {"relaxation_and_ground_state": ["r²SCAN single point, 12 runs: from 3 s (5 atoms, 686 k-points, spin-polarised, light settings) to 21 s (10 atoms, 7×7×7 k-mesh, spin-polarised, light settings) on 4 vCPUs, summing to 92 s.", "r²SCAN relaxation (5 atoms, 686 k-points, 5 steps): 7 s on 4 vCPUs (Intel Xeon Platinum 8259CL).", "r²SCAN single point with band energies (5 atoms, 864 k-points, bands at 146 k-points): 4 s on 4 vCPUs (AMD EPYC 9R45).", "Together these used 6.9 vCPU-minutes."]}}